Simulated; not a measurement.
{"material": "amorphous Al₆₃Sr₃₇ oxide", "family": "silicate glasses and oxynitrides", "design": {"base": "Al", "second": "Sr", "second_percent": 37, "third": null, "third_percent": 0, "fourth": null, "fourth_percent": 0, "nitrogen": 0}, "nominal_atomic_percent": {"Al": 27.21, "O": 56.8, "Sr": 15.98}, "method": "The learned potential PET-MAD-S 1.6 cooled 6 melts of about 100 atoms (starting temperature 3500 to 3900 K) at 76 to 87 K/ps, with its pressure corrected to DFT's, to 45% of their starting temperature, and then to 300 K in a few ps. r²SCAN+rVV10 then relaxed each glass's atoms and volume at 0 K. Springs kept the hot anions from pairing. So fast a quench leaves more disorder than a real glass has, and the composition may really crystallise or unmix. VASP then calculated the cells in r²SCAN+rVV10 at one k-point, without spin. A cell counts as relaxed if no force is over 0.15 eV/Å. A learned potential proposes how the ions follow a strain or a field, and directions in which it slides are pinned. That can leave one cell's modulus a fifth too high. The moduli are Voigt's averages, an upper bound. Neighbours are counted within 1.32 times the cation's usual distance to its three nearest anions, and their means are over the cations. The mean bond length averages each kind of bond's median. The formation energy is from the elements' crystals and molecules, whose runs had their own cutoff and k-meshes, with no correction. The electrons' responses are plain r²SCAN's. The spectrum is of independent electrons on a finer mesh, with the empty bands raised by HSE06's shift. Tauc's line is fitted where α is 30,000 to 200,000 per cm, and no gap is given where it ends well below the cells' lowest transitions. The index is at 633 nm, from ε∞ in a finite field, with that spectrum's dispersion.", "check_against_measurements": {"summary": "Against measurements on dense films and bulk glasses of oxides and oxynitrides, this method's mean error, and its root-mean-square error in a change, were: density 1% low and 5% (45 cases); Young's modulus 18% low and 21% (29 cases); index 1% high and 3% (34 cases); dielectric constant κ 3% low and 37% (76 cases); Tauc gap 13% low and 23% (31 cases, and 1 with no value). Over amorphous materials of all sorts, they were 1% high and 2% for 50 bond lengths, and 1% high and 13% for 53 coordination numbers. No formation energy or thermal conductivity was compared.", "properties": {"density": {"bar": "met", "least_change_taken_as_resolved": "12%"}, "Young's modulus": {"bar": "missed, with an error in a change of 21% (23% among films), against a bar of 11% and 64% for predicting no change", "least_change_taken_as_resolved": "26%"}, "refractive index": {"bar": "missed, with an error in a change of 4.1% among films, against a bar of 3.5% and 19% for predicting no change", "least_change_taken_as_resolved": "7%"}, "dielectric constant κ": {"bar": "missed, with an error in a change of 37% (45% among films), against a bar of 15% and 90% for predicting no change", "least_change_taken_as_resolved": "45%"}, "Tauc gap": {"bar": "missed, with an error in a change of 23%, against a bar of 9% and 39% for predicting no change", "least_change_taken_as_resolved": "26%"}, "mean bond length": {"bar": "missed, with an error in a change of 2.7% among films, against a bar of 2% and 22% for predicting no change", "least_change_taken_as_resolved": "4%"}, "mean coordination number": {"bar": "missed, with an error in a change of 13% (15% among films), against a bar of 10% and 69% for predicting no change", "least_change_taken_as_resolved": "17%"}}}, "density_g_per_cm3": {"mean": 3.546, "standard_error": 0.022, "cells": 6}, "youngs_modulus_gpa": {"mean": 78.767, "standard_error": 3.081, "cells": 6}, "refractive_index": {"mean": 1.681, "standard_error": 0.004, "cells": 4}, "static_dielectric_constant": {"mean": 10.47, "standard_error": 0.875, "cells": 4}, "tauc_gap_ev": {"mean": 5.167, "standard_error": 0.085, "cells": 4}, "mean_coordination": {"mean": 4.996, "standard_error": 0.05, "cells": 6}, "mean_bond_length_angstrom": {"mean": 2.164, "standard_error": 0.005, "cells": 6}, "formation_energy_ev_per_atom": {"mean": -3.247, "standard_error": 0.005, "cells": 6}, "reuss_lower_bound_on_youngs_modulus_gpa": 64.153, "neighbours": {"Al": {"O": {"number": 4.067, "median_distance_angstrom": 1.764}}, "O": {"Al": {"number": 1.95, "median_distance_angstrom": 1.764}, "Sr": {"number": 1.848, "median_distance_angstrom": 2.585}}, "Sr": {"O": {"number": 6.583, "median_distance_angstrom": 2.585}}}, "spectrum": {"note": "Near and below the gap it includes the defect states that so fast a quench leaves.", "photon_energy_ev": [4.2, 4.7, 5.2, 5.7, 6.2, 6.7, 7.2, 7.7, 8.2], "epsilon_2": [0.0, 0.005, 0.031, 0.129, 0.244, 0.465, 0.716, 1.102, 1.544]}, "notes_on_the_results": {"remarks": ["HSE06's highest filled and lowest empty levels at Γ, which may be a defect's, lie 4.64, 4.77, 4.75, 4.49 eV apart in the cells. It puts the six levels on each side of the gap 1.08 eV further apart, on average, than r²SCAN does.", "Tauc's line is fitted to the cells' mean r²SCAN spectrum of independent electrons, raised by that much, where α is 30,000 to 200,000 cm⁻¹. α first reaches 10,000 cm⁻¹ at 5.50 eV and 100,000 cm⁻¹ at 6.90 eV.", "The cells' own indices are 1.688, 1.669, 1.683, 1.684, and those cells' mean density is 3.569 g/cm³."]}, "run_times": ["melt and quench on the learned potential PET-MAD-S 1.6 (with VASP's single points, to correct its pressure), 6 runs (97 to 102 atoms): 9,338 to 9,883 s each on 4 vCPUs (AMD EPYC).", "r²SCAN+rVV10 relaxation in VASP, 6 runs (97 to 102 atoms): 390 to 1,935 s each on 16 vCPUs (AMD EPYC).", "r²SCAN response to a field in VASP, 4 runs (97 to 102 atoms): 804 to 1,548 s each on 16 vCPUs (AMD EPYC, Intel Xeon).", "r²SCAN+rVV10 force constants in VASP, 4 runs (97 to 102 atoms): 595 to 935 s each on 16 vCPUs (AMD EPYC, Intel Xeon).", "r²SCAN+rVV10 elastic constants in VASP, 6 runs (97 to 102 atoms): 807 to 1,334 s each on 16 vCPUs (AMD EPYC).", "HSE06 levels in VASP, 4 runs (97 to 102 atoms): 199 to 220 s each on 16 vCPUs (AMD EPYC, Intel Xeon).", "r²SCAN optical spectrum in VASP, 4 runs (97 to 102 atoms): 664 to 825 s each on 16 vCPUs (AMD EPYC).", "r²SCAN response to a field in VASP (again, by damped steps, as the Born charges had missed their sum rule) (102 atoms): 2,074 s on 16 vCPUs (Intel Xeon)."]}